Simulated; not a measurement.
{"formula": "RbScPuCl6", "space_group": "P-31c", "property": "magnetic ordering temperature, exchange couplings and magnons", "method": {"name": "r²SCAN+U (U = 1 eV on Pu) fit to collinear orders' energies, with a classical Monte Carlo", "program": "The DFT code and UppASD 6.0.2", "known_error": "Our tests had too few crystals with such spins to give its error."}, "notes": ["These values belong to the calculated collinear order, which may well not be the real one, and another order would have others.", "The couplings are from the energies of collinear orders, with the relaxed crystal held. 9 runs were made, in cells of up to 36 atoms. The k-meshes have 15 to 32 points. The order's distortion, which is averaged out of the structure, is left out of these runs too. It lowers the calculated order, so the model can understate that order's stability and its ordering temperature.", "The Curie–Weiss temperature is much rougher than an ordering temperature, and can have the wrong sign where couplings compete.", "With the same couplings, quantum spins S would have mean-field and Curie–Weiss temperatures (S + 1)/S times as large as these classical ones.", "With a U the couplings and magnons may still be too strong. Classical spins order too low, which can hide that in the temperature.", "The remaining notes are on the crystal's structure and ground state.", "r²SCAN+U can choose the wrong magnetic order, or give one to a crystal that really has none."], "caution": "Some of these results are doubtful; see the notes after them.", "values": {"curie_temperature_K": null}, "structure": {"cell": {"a": 7.032, "c": 14.068}, "sites": [["Rb", "2b", 0, 0, 0], ["Sc", "2c", "1/3", "2/3", 0.25], ["Pu", "2d", "2/3", "1/3", 0.25], ["Cl", "12i", 0.0339, 0.3834, 0.1455]], "relaxed_in": "r²SCAN+U (U = 1 eV on Pu)", "starting_structure": "a calculated one from the Alexandria database"}, "ground_state": {"method": "r²SCAN+U", "program": "dft", "energy_above_hull_meV_per_atom": 24, "magnetic_order": "ferromagnetic", "kind_of_order_is_decided_in_this_method": false}, "notes_on_the_results": {"notes": ["Because of the f moments of Pu, none of the figures below is given as a value.", "They are fitted to E = −Σ J e·e over pairs of unit vectors, so a positive J favours parallel spins. There are 2 couplings, out to 8.1 Å, which take in those of longer bonds. The fit misses the energies by 0.00 meV per spin, where those energies span 4.5 meV per spin. The spins are Pu 6.0 μB, by the orders' net moments. Spin–orbit coupling is left out, and the functional describes the f moments of Pu badly, so what follows may be far from the truth.", "The chief couplings in meV, each with the first atom's number of such neighbours: Pu–Pu +1.11 (6 at 7.03 Å), +0.01 (6 at 8.12 Å).", "All of one atom's couplings add up to: Pu +6.75 meV.", "In the model this order is stable against every small turn, so no spiral, canting or other order lies lower.", "In a classical Monte Carlo (UppASD) it orders at 15 K, against 26 K in mean field. In one direction its order has next to no stiffness, since its layers or chains are hardly coupled or since couplings cancel, and a lone layer or chain of such spins never quite orders. So the Monte Carlo's figure is only an estimate: the temperature at which the order spreads across the finite sample that was simulated, or across one of its layers. Whether and where the real crystal orders would depend on its anisotropy and on quantum fluctuations, which are left out. The Curie–Weiss temperature is +26 K for these classical spins.", "Magnons, by UppASD's linear spin-wave theory without anisotropy: their band is 3.4 meV wide, and the stiffness D of ħω = Dq² is 7.7 meV Å², the geometric mean of three principal values that run from 0.60 to 28. That is an exchange stiffness A of 0.06 pJ/m.", "The remaining notes are on the crystal's structure and ground state.", "The ground state's moments on plutonium are the spins alone, without the orbital moments that spin–orbit coupling brings. The real moments on plutonium, and their order, may be quite different, or they may vanish.", "The magnetic order is undecided, since the lowest states are too close to rank with confidence.", "An order of the f orbitals strains the crystal by up to 0.7% and shifts atoms by up to 0.03 Å, which is averaged out in the structure that is given."]}, "run_times": {"this_property": ["r²SCAN+U single point, 2 runs (18 atoms, 32 k-points, spin-polarised): 6.5 to 11 min each on 4 vCPUs (Intel Xeon).", "r²SCAN+U single point, 7 runs (36 atoms, spin-polarised): from 1.9 min (15 k-points) to 9.1 min (16 k-points) on 16 vCPUs (Intel Xeon), summing to 30 min.", "UppASD, classical Heisenberg Monte Carlo temperature scan with the model's ground state and spin waves (2 spins and 12 couplings per cell, supercells of some thousands of spins): 33 s on 16 vCPUs (AMD EPYC).", "Together these used 9.3 vCPU-hours."]}}